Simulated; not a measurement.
{"formula": "MgZnS2", "space_group": "Cm", "property": "Seebeck coefficient against doping and temperature", "of": {"carriers": "electrons"}, "method": {"name": "Boltzmann equation at a constant relaxation time, on r²SCAN's bands with spin–orbit coupling", "program": "The DFT code and BoltzTraP2 26.3.1", "known_error": "In our only tests with gaps over 1 eV in r²SCAN, on three oxides and TiCoSb, whose gaps reach 2.2 eV, it fell short of all 14 measured coefficients, typically by a third."}, "notes": ["BoltzTraP2 interpolated the bands from 317 k-points that symmetry leaves distinct, and misses further points near the edges by about 2 meV.", "Each mass is that of one parabolic band with as many electrons and the same conductivity or Seebeck coefficient.", "The values without an axis are for grains of all orientations side by side. In so low a symmetry the axes are the conductivity's principal ones, which are found anew at each doping and temperature.", "While one sign of carrier conducts, the coefficient depends on how the relaxation time changes with energy, and not on its length. The second set of values has scattering in proportion to the density of states, which in doped crystals missed measurements by more, nearly always falling short, and sometimes had the wrong sign.", "Doping only moves the Fermi level in the static crystal's bands, which is crude at 10²¹ per cm³. Phonon drag and polarons are left out, and whether the crystal can be so doped or so heated isn't calculated.", "The remaining notes are on the crystal's structure and ground state.", "The gap in r²SCAN is typically 20 to 30% too narrow, by our tests."], "caution": "Some of these results are doubtful; see the notes after them.", "structure": {"cell": {"a": 12.955, "b": 3.899, "c": 6.781, "beta": 99.9}, "sites": [["Mg", "2a", 0, 0, 0], ["Mg", "2a", 0.2462, 0, 0.7398], ["Zn", "2a", 0.4947, 0, 0.4924], ["Zn", "2a", 0.7485, 0, 0.249], ["S", "2a", 0.1913, 0, 0.0678], ["S", "2a", 0.4372, 0, 0.8008], ["S", "2a", 0.6784, 0, 0.5451], ["S", "2a", 0.9322, 0, 0.3161]], "relaxed_in": "r²SCAN", "starting_structure": "a calculated one from the Alexandria database"}, "values": {"net_doping_per_cm3": [1e+18, 1e+19, 1e+20, 1e+21], "seebeck_coefficient_microvolt_per_K": {"300 K": [-313, -135, -36, null], "600 K": [-403, -213, -71, null], "900 K": [-458, -265, -106, null]}, "seebeck_coefficient_with_scattering_by_density_of_states_microvolt_per_K": {"300 K": [-263, -97, -17, null], "600 K": [-351, -165, -36, null], "900 K": [-402, -210, -55, null]}, "seebeck_coefficient_by_axis_microvolt_per_K": {"best conducting": {"300 K": [-313, -136, -37, null], "600 K": [-404, -214, -73, null], "900 K": [-460, -267, -109, null]}, "second": {"300 K": [-313, -135, -36, null], "600 K": [-403, -213, -71, null], "900 K": [-459, -265, -106, null]}, "third": {"300 K": [-312, -135, -35, null], "600 K": [-402, -212, -69, null], "900 K": [-456, -262, -101, null]}}, "conductivity_over_relaxation_time_1e18_per_ohm_m_s": {"300 K": [0.11, 1.1, 9.4, null], "600 K": [0.11, 1.1, 9.2, null], "900 K": [0.1, 1.0, 8.9, null]}, "conductivity_over_relaxation_time_by_axis_1e18_per_ohm_m_s": {"best conducting": {"300 K": [0.12, 1.2, 11, null], "600 K": [0.12, 1.2, 10, null], "900 K": [0.11, 1.1, 10, null]}, "second": {"300 K": [0.11, 1.1, 9.2, null], "600 K": [0.1, 1.0, 9.0, null], "900 K": [0.099, 0.98, 8.7, null]}, "third": {"300 K": [0.1, 1.0, 8.5, null], "600 K": [0.098, 0.96, 8.3, null], "900 K": [0.093, 0.91, 7.9, null]}}, "fermi_level_above_the_conduction_band_bottom_eV": {"300 K": [-0.03, 0.06, 0.29, null], "600 K": [-0.11, 0.02, 0.28, null], "900 K": [-0.22, -0.03, 0.26, null]}, "conductivity_mass_in_electron_masses": {"300 K": [0.25, 0.26, 0.3, null], "600 K": [0.26, 0.27, 0.31, null], "900 K": [0.28, 0.28, 0.32, null]}, "seebeck_mass_in_electron_masses": {"300 K": [0.24, 0.25, 0.26, null], "600 K": [0.25, 0.25, 0.26, null], "900 K": [0.25, 0.26, 0.28, null]}, "highest_power_factor_over_relaxation_time_1e10_W_per_m_K2_s": {"300 K": 2.0, "600 K": 5.5, "900 K": 12}, "doping_at_that_power_factor_per_cm3": {"300 K": 1e+19, "600 K": 3e+19, "900 K": 3e+20}, "seebeck_coefficient_at_that_power_factor_microvolt_per_K": {"300 K": -130, "600 K": -136, "900 K": -74}, "with_a_coefficient_of_at_least_100_microvolt_per_K": {"highest_power_factor_over_relaxation_time_1e10_W_per_m_K2_s": {"900 K": 10}, "doping_at_that_power_factor_per_cm3": {"900 K": 7e+19}, "seebeck_coefficient_at_that_power_factor_microvolt_per_K": {"900 K": -129}}, "gap_of_these_bands_eV": 3.28}, "ground_state": {"method": "r²SCAN", "program": "dft", "energy_above_hull_meV_per_atom": 28, "magnetic_order": "none"}, "notes_on_the_results": {"notes": ["The bands have a gap of 3.28 eV, against a gap of 3.30 eV without spin–orbit coupling.", "Within 0.3 eV of their bottom, the conduction bands have minima at Γ (one valley).", "A null Seebeck coefficient at one doping is where the Fermi level would lie over 0.5 eV beyond the gap, which wasn't calculated.", "The highest power factor is sought among the dopings of 10¹⁷ to 10²¹ per cm³ that give the coefficient the carriers' own sign, and leave the Fermi level within 0.5 eV of the gap. At 900 K it is still rising at one of those limits. At 900 K its coefficient is under 100 μV/K in size, so the carriers' own conduction of heat would leave a poor thermoelectric."]}, "run_times": {"this_property": ["r²SCAN+SOC single point with band energies, 3 runs (8 atoms, 60 k-points): from 15 s (bands at 69 k-points) to 21 s (bands at 194 k-points) on 16 vCPUs (AMD EPYC), summing to 52 s.", "BoltzTraP2, band interpolation and Boltzmann transport (8 atoms, 18 bands, 317 irreducible k-points): 8 s on 4 vCPUs (AMD EPYC).", "BoltzTraP2, band interpolation and search for valleys (8 atoms, 18 bands, 317 irreducible k-points): 4 s on 4 vCPUs (AMD EPYC).", "Together these used 15 vCPU-minutes."]}}